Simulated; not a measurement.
{"property": "core-level binding energies and their shifts (XPS)", "surface": "Si(100)-(2×1), with one OH and one H on each dimer, and every OH on the same side of the row", "species": "BMe3 (trimethylborane), adsorbed whole. Its B is bonded to 1 O of the surface.", "structure_from": "r²SCAN+rVV10 in our DFT code relaxed it, after a search with a learned potential. It's the lowest structure found in which the adsorbate stays whole, and its reactions, which may lead lower, weren't searched for. In that functional it lies at -0.51 eV from the clean slab and the free adsorbate.", "series": ["Core levels after adsorption of compounds of B on Si(100)-(2×1), with one OH and one H on each dimer, and every OH on the same side of the row, changing the ligands", "Core levels after adsorption of the compounds MMe3 on Si(100)-(2×1), with one OH and one H on each dimer, and every OH on the same side of the row, changing the central atom M", "Core levels after adsorption of BMe3 on Si(100), changing how the surface is ended"], "slab": "The slab was cut from the bulk crystal, with 7 atomic layers and an H-capped back. The lowest 2 layers and their H are held. The best arrangements from annealing with the learned potential PET-MAD-S were at most 0.01 eV lower in DFT. Here its cell has 56 Si, 33 H, 4 O, B and 3 C in all, on 1.18 nm², which makes 0.85 of the added species per nm². The clean face is metastable, as a rearranged form of a slab of 84 atoms lies about 0.8 eV lower in r²SCAN+rVV10.", "definition": "A binding energy is the energy that takes one electron out of that atom's core shell, with the other electrons relaxed and the nuclei held, as in the main line of an X-ray photoelectron spectrum (XPS). It counts from the clean face's vacuum level, with the substrate's own lines held where they are on the clean face, as spectra are aligned in practice. A measured spectrum counts from the sample's Fermi level, and so lies several eV lower, so it's the distances between the lines here, the substrate's included, that compare with one. A shift is this line less the other, so that a positive one is a higher binding energy. Its initial-state part is the change in the depth of the shell's Kohn–Sham level without a hole, and its final-state part is the rest, which is negative where the hole is better screened. Satellites, multiplets and vibrations are left out.", "method": "Plane-wave PAW DFT in VASP 6.6.1, in r²SCAN, HSE06 and PBEsol, all on that one structure, with a cutoff of 450 eV, real-space projectors, Gaussian smearing of 0.05 eV, a shifted 2×2 mesh, and the Coulomb kernel cut off across the vacuum. The PAW files are Si_GW, H, O, B and C. Each energy is the difference of two self-consistent total energies, with and without the hole (ΔSCF). The hole is spherical and has no spin, and the rest of the core is frozen. The runs have no spin. The electron leaves the slab. Our own classical correction turns the thin slab, with a hole in every cell, into a thick solid with one hole. It treats the hole as a charge in a layered dielectric (after Komsa and Pasquarello, Phys. Rev. Lett. 110, 095505, 2013), whose permittivity is the slab's own answer to a field in r²SCAN. With a hole the bands' fillings are held, with few or no empty bands, so VASP's warnings of too few bands and of their order are expected. The energy is minimised until a step gains under 3 meV, or for at most 16 steps (twice, if those still gain over 30), in PBEsol from the ground state's orbitals, and then in each other functional from the last one's. That aims at the state which grows out of the ground state, though where the hole pulls an empty level down, electrons can drift into it. HSE06 took one point of that mesh, plus r²SCAN's change from there to the whole mesh. Charges are Bader's, from critic2, and count the hole's own. They're only a rough guide to a shift, since a hole makes its atom's basin swell, and the border between two atoms of one element moves easily. So a species' gain of Bader electrons overstates what the hole draws from the slab, most of all where its atom is bonded to the surface. A bond here is a distance within about 0.4 Å of the sum of two covalent radii.", "scale": "The calculation gives only differences, so each functional is made to match one measured line of each element, which no shift depends on: B 1s at 199.98 eV in BCl3 gas (as given by Beach, 1985); C 1s at 290.84 eV in CH4 gas (as given by Wang and Chong, 2025); O 1s at 539.9 eV in H2O gas (as given by Ozaki et al., 2016); Si 2p3/2 at 107.1 eV in SiH4 gas (our estimate from the 107.3 eV that Ozaki et al., 2016 give for Si 2p, which we take for the doublet's centre).", "known_errors": "Our lab check was on bare and ended faces of Si, Ge, diamond and SiC, small organic molecules on Si and Ge, and bare III–V faces. r²SCAN missed 31 measured shifts between two lines of one element in one sample by 0.12 eV on average, or 25% of their mean size (HSE06 by 0.12 eV and PBEsol by 0.14 eV), and by 0.6 at most, and had the right sign in 24 of the 25 of 0.2 eV or more. It missed 6 distances between lines of unlike elements by 0.17 eV on average, or 0.06% (HSE06 by 0.16 eV and PBEsol by 0.24 eV), and by 0.3 at most. In a change of those from one species or surface to another it missed by 0.23 eV, or 25% of the changes' mean size. That met our own marks. It had no case like this one, with such a species on this sort of substrate, so these values' errors may be larger. On the molecules by which we chose the PAW files, r²SCAN's shifts differed on average from those of all-electron PySCF, whose whole core relaxes, by 0.10 eV for B (3%; 5 molecules; 0.12 eV in the final-state part alone), 0.05 eV for C (1%; 10 molecules; 0.03 eV in the final-state part alone), 0.03 eV for O (2%; 8 molecules; 0.05 eV in the final-state part alone) and 0.18 eV for Si (7%; 6 molecules; 0.11 eV in the final-state part alone). In tests on a few insulators and semiconductors, a line moved by 0.03 eV on average and 0.16 at most with the holes twice as far apart, at the same coverage (21 holes, in PBEsol); by 0.03 eV on average and 0.10 at most with a thicker slab (9 holes, in PBEsol); by 0.01 eV on average and 0.08 at most with a finer k-mesh (15 holes, in PBEsol); by 0.03 eV on average and 0.13 at most with a cutoff of 600 eV and exact projectors (9 holes, in r²SCAN). No shift of a surface species from a free molecule was checked against measurements, and such a one also has the error of the face's vacuum level. The lines are for this coverage, and include the field of the species in the other cells. In three PBEsol tests outside metals, a quarter of the coverage moved a line by 0.14 to 0.37 eV, or 14 to 27% of the species' change to the vacuum level. A line also depends on its structure: bonds 0.02 Å shorter moved one molecule's Hf 4f by 0.22 eV.", "substrate": {"about": "Its own lines are of a hole on one atom near the clean slab's middle, which is only 6 Å under its outermost atoms, moved by their initial-state shifts to the mean of that element's atoms there.", "binding_energy_eV": {"Si 2p3/2": {"r²SCAN": 103.57, "HSE06": 103.68, "PBEsol": 103.71}}, "standard_deviation_of_those_atoms'_levels_in_r²SCAN_eV": {"Si": 0.15}, "electronic_permittivity_in_the_slab's_middle_in_r²SCAN": 11.5, "change_of_the_vacuum_level_from_the_clean_face's_in_r²SCAN_eV": 0.46}, "lines": [{"line": "B 1s", "atom": "B1", "which_is": "B in BMe3, bonded to 3 C, and to O of the surface", "atoms_like_it_with_itself": 1, "bond_lengths_ang": {"C": [1.6, 1.61, 1.61], "surface O": [1.76]}, "height_over_the_clean_face's_outermost_heavy_atom_ang": 1.4, "binding_energy_eV": {"r²SCAN": 193.5, "HSE06": 193.38, "PBEsol": 193.69}, "shifts": [{"from": "free BMe3's B bonded to 3 C", "eV": {"r²SCAN": -2.42, "HSE06": -2.46, "PBEsol": -2.47}, "initial-state_part_in_r²SCAN_eV": -0.54, "final-state_part_in_r²SCAN_eV": -1.88}], "in_r²SCAN": {"bader_charge_without_and_with_the_hole_e": [2.02, 0.32], "species'_gain_of_bader_electrons_with_the_hole": 0.3, "correction_for_the_hole's_images_already_included_eV": 3.04}}, {"line": "C 1s", "atom": "C2", "which_is": "C in BMe3, bonded to 3 H and B", "atoms_like_it_with_itself": 3, "bond_lengths_ang": {"H": [1.09, 1.1, 1.1], "B": [1.61]}, "height_over_the_clean_face's_outermost_heavy_atom_ang": 1.0, "binding_energy_eV": {"r²SCAN": 287.55, "HSE06": 287.58, "PBEsol": 287.57}, "shifts": [{"from": "free BMe3's C bonded to 3 H and B", "eV": {"r²SCAN": -2.34, "HSE06": -2.33, "PBEsol": -2.38}, "initial-state_part_in_r²SCAN_eV": -0.64, "final-state_part_in_r²SCAN_eV": -1.7}], "in_r²SCAN": {"bader_charge_without_and_with_the_hole_e": [-0.58, -1.34], "species'_gain_of_bader_electrons_with_the_hole": 0.09, "range_of_the_like_atoms'_initial-state_shifts_from_this_one_eV": [-0.13, 0.19], "correction_for_the_hole's_images_already_included_eV": 2.97}}, {"line": "O 1s", "atom": "O3", "which_is": "surface O bonded to H and Si, and to B of the species", "atoms_like_it_with_itself": 1, "bond_lengths_ang": {"H": [0.97], "Si": [1.71], "species B": [1.76]}, "hydrogen_bonds": ["donated to O, 2.11 Å from the H"], "height_over_the_clean_face's_outermost_heavy_atom_ang": 0.0, "binding_energy_eV": {"r²SCAN": 537.14, "HSE06": 537.11, "PBEsol": 537.11}, "in_r²SCAN": {"bader_charge_without_and_with_the_hole_e": [-1.5, -0.92], "correction_for_the_hole's_images_already_included_eV": 2.73}}], "agreement_of_the_functionals": {"shifts_whose_sign_they_agree_on": 2, "shifts_whose_sign_they_disagree_on": 0, "their_mean_span": "0.05 eV, or 2% of the shifts' mean size"}, "clean_face's_top_atoms'_binding_energies_in_r²SCAN_eV": ["O bonded to H and Si, 0.0 Å deep: 536.60"], "structure": {"about": "In Å, with z along the outward normal. The atoms with lines are numbered, and the rest of the species and the slab's nearest atoms follow.", "cell_ang": [[10.872, 0.0, 0.0], [0.0, 10.872, 0.0], [0.0, 0.0, 24.0]], "atoms": ["B1 0.00 0.00 0.00", "C2 -1.52 0.33 -0.39", "O3 0.90 0.60 -1.39", "H -2.22 -0.11 0.34", "H -1.83 -0.05 -1.38", "H -1.72 1.41 -0.40", "C 0.60 0.90 1.17", "H 0.11 0.66 2.12", "H 1.68 0.74 1.34", "H 0.44 1.97 1.02", "C 0.41 -1.55 0.06", "H 1.45 -1.71 0.35", "H 0.27 -2.10 -0.88", "H -0.20 -2.08 0.81", "H 1.50 1.33 -1.16", "Si 1.16 -0.09 -2.93", "H -1.88 -2.17 -0.73", "H -2.26 -7.57 -1.48", "H 3.22 -2.17 -1.49", "O -2.37 -2.69 -1.38", "Si -1.68 -2.90 -2.87", "H 0.44 -4.95 -1.48", "Si -0.72 -1.04 -4.01", "O 3.05 2.74 -1.41", "Si 0.08 -4.56 -2.88", "H -5.01 0.50 -1.48", "Si 2.04 1.65 -4.23", "Si 2.83 -1.83 -2.89", "Si -2.63 -7.24 -2.89"]}, "run_times": ["the ground state of a slab in VASP, in PBEsol and then r²SCAN, with its answer to a field (97 atoms): 736 s on 16 vCPUs (AMD EPYC).", "the ground state of a slab in VASP, in PBEsol and then r²SCAN and then HSE06 (97 atoms): 432 s on 16 vCPUs (AMD EPYC).", "a core hole of a slab in VASP, in PBEsol and then r²SCAN, 3 runs (97 atoms): 312 to 335 s each on 16 vCPUs (AMD EPYC).", "a core hole of a slab in VASP, in PBEsol and then r²SCAN and then HSE06, 3 runs (97 atoms): 385 to 801 s each on 16 vCPUs (AMD EPYC, Intel Xeon)."]}